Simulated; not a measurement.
{"formula": "BaSrAuIn", "space_group": "Amm2", "property": "optical response and colour of a metal", "method": {"name": "r²SCAN", "program": "dft", "known_error": "In our tests on 21 metals, its reflectance near 633 nm missed the measured one by 4 percentage points in the median, but by 19 to 28 in copper, TiN and AuAl₂, and in an earlier test by 38 in VN."}, "notes": ["The spectrum is that of independent particles, without local fields or spin–orbit coupling. The free electrons' damping isn't calculated, but taken as 0.1 eV. The transitions between bands are smeared by 0.1 eV, and their lifetimes, which would smooth peaks and dips, are left out.", "A reflectance is a flat surface's at normal incidence, and the colour is that of its mirror reflection in daylight. They and ε are means over polarisations. The film is free-standing and has that mean ε, and the sunlight is AM1.5G. The sphere is far smaller than the wavelength, and a value for a range is a mean over photon energy. The dip is the lowest clear local minimum from 390 to 750 nm, and its place is only rough.", "r²SCAN puts the filled d bands of Au too high, so any transitions from them begin too low, in a true metal by some tenths of an eV.", "The lowest plasmon is taken as the first energy at which ε₁ rises through zero with an ε₂ under 2, or under 5 if that zero is sharp. The strongest peak of energy loss can lie far higher. Over 8 eV ε₁ often grazes zero, so the plasmon can be many eV wide, and another zero could have counted. Its energy hasn't been tested against measurement."], "values": {"unscreened_plasma_energy_of_free_electrons_eV": 3.34, "least_unscreened_plasma_energy_over_polarisations_eV": 2.14, "polarisation_of_plasmon_and_onset": "along a", "lowest_plasmon_eV": 8.33, "interband_onset_eV": null, "reflectance_percent": {"450 nm": 39, "550 nm": 47, "633 nm": 55, "650 nm": 57}, "permittivity_at_633_nm": {"ε1": -4.9, "ε2": 8.3}, "dip_in_reflectance": {"wavelength_nm": 410, "reflectance_percent": 24}, "interband_ε2": {"0.5 eV": 48, "0.75 eV": 33, "1 eV": 22, "1.25 eV": 15, "1.5 eV": 16, "2 eV": 7.9, "3 eV": 4.3, "5 eV": 5.1}, "plasmonic_quality_−ε1/ε2_at_633_nm": 0.59, "colour_CIELAB": {"L*": 75, "a*": 2, "b*": 12, "C*": 12}, "sunlight_absorbed_by_an_opaque_piece_percent": 44, "daylight_through_a_10_nm_film_percent": 49, "width_of_hyperbolic_range_eV": 0.0, "absorption_of_a_small_sphere_in_water_um2_per_um3": {"400 to 700 nm": 36, "700 to 1350 nm": 8.8}, "mean_interband_ε2_from_800_to_2500_nm": 26}, "structure": {"cell": {"a": 4.928, "b": 4.601, "c": 12.51}, "sites": [["Ba", "2a", 0, 0, 0], ["Sr", "2b", 0.5, 0, 0.2814], ["Au", "2b", 0.5, 0, 0.5906], ["In", "2a", 0, 0, 0.7123]], "relaxed_in": "r²SCAN", "starting_structure": "a calculated one from the Alexandria database"}, "ground_state": {"method": "r²SCAN", "program": "dft", "energy_above_hull_meV_per_atom": 100, "magnetic_order": "none"}, "notes_on_the_results": {"notes": ["The free electrons' plasma energy is 3.34 eV (4.0 along a, 3.6 along b and 2.1 along c). The plasmon is given for light polarised along a, where the crystal conducts best. That polarisation's ε₁ first rises through zero at 2.71 eV, but with an ε₂ of 6.0 that is too damped to count as a plasmon. The lowest zero that is sharp, or has little loss, is the plasmon at 8.33 eV. By axis, the lowest plasmons are: none under 8 eV (a zero at 2.71 eV is too damped) along a, none under 8 eV (a zero at 3.00 eV is too damped) along b and 2.92 eV (a zero at 0.25 eV is too damped) along c.", "Up to 8 eV, the mean ε₂ of the transitions between bands has local peaks of 7.7 at 3.3 eV and 5.6 at 4.6 eV. For light polarised along a, the ε₂ of the transitions between bands is already over 1 at 0.3 eV, the lowest energy that is looked at, so no onset is given. A clear window, in which it stays under 1 just above the plasmon, is looked for only where the plasmon lies under 5 eV.", "At 633 nm, by axis, ε is −5.9 + 6.5i along a, −2.9 + 7.0i along b and −5.9 + 11i along c. Depending on the polarisation, it reflects 61% along a, 47% along b and 57% along c, a contrast of 13 points by the unrounded values.", "Between 0.5 and 5 eV, a small sphere of it in water absorbs with its most prominent peak at 2.79 eV, where its cross-section for each volume is 53 μm² per μm³ and ε is −2.3 + 3.8i for the polarisation that absorbs most. By 5 eV that cross-section has risen further, to 81. The sphere's plasmon needs ε₁ near −3.5 and a small ε₂.", "From 3.27 eV to 4.23 eV, ε₁ is negative for one polarisation and positive for another, and that is the widest of several such stretches. But to count as hyperbolic it has to be larger in size than ε₂ in both, and no such range is 0.05 eV wide. Within that stretch it comes nearest at 3.74 eV, where ε is −1.4 + 5.0i along a, 2.3 + 3.6i along b and −3.0 + 4.7i along c."]}, "run_times": {"this_property": ["r²SCAN single point with independent-particle optics (4 atoms, 480 k-points, 240-point k-mesh for the optics, 76 bands, k·p interpolation between the k-points): 33 s on 4 vCPUs (AMD EPYC)."]}}